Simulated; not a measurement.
{"material": "amorphous Si₀.₉Al₀.₁O₁.₉₅ on GaN", "family": "amorphous insulators on GaN and silicon carbide", "design": {"channel": "GaN", "host": "Si", "guest": "Al", "share": 0.1, "nitrogen": 0}, "what": "band alignment of amorphous Si₀.₉Al₀.₁O₁.₉₅ on GaN(0001)", "method": "The line-up is the mean of 10 stacks in r²SCAN, and the insulator's edges are the median of 6 vibrating cells in dielectric-dependent PBE0. All were quenched with the learned potential PET-MAD. The channel's edges are HSE06's, with spin–orbit coupling. The code is our DFT code, but for the channel's lattice and spin–orbit shift and the permittivity, which are VASP's. The interfaces are abrupt, with no interlayer. A stack has a gap if r²SCAN gives it over 0.3 eV at its one k-point. The others are averaged in, and the barriers are unsound if they are the majority. The optical permittivity is from r²SCAN in VASP.", "check_against_measurements": {"summary": "Barriers for holes were compared with 18 photoemission values from three groups, mostly of simple oxides on GaN. A change of insulator within one group's values was 0.63 eV off, against 1.03 eV for predicting no change, but among the metal oxides alone it was hardly better than predicting no change. Barriers for electrons failed the same check (1.6 eV off, no better than no change), and oxynitrides, the interface's own dipole and the other properties are unchecked.", "properties": {"barrier for holes": {"bar": "missed, with an error in a change of 0.63 eV, where 0.5 was allowed and predicting no change gives 1.03", "least_change_taken_as_resolved": "0.65 eV"}}, "failed": {"barrier for electrons": "an error in a change of 1.63 eV, against a bar of 0.50 and 1.60 for predicting no change"}}, "caveats": ["The hybrid's gaps of these glasses can miss those of real films by about 2 eV either way. Silica's is 9.9 eV against a measured 8.9 (Afanas'ev and Stesmans, 2000), and MgO's barriers on GaN are 2.3 eV for holes and 0.1 for electrons, against a measured 1.2 and 2.8 (Supardan and colleagues, 2019)."], "caution": "Some of these results are doubtful; see the notes after them.", "against_photoemission": "This very pair wasn't compared. In the check's SiO₂ on GaN, the barrier for holes is within 0.1 eV of the median of 2 series of measurements (whose values span 1.2 eV). This design may miss by another amount.", "percent_of_stacks_with_a_gap": 90.0, "channel_gap_ev": 3.154, "values": {"electron_barrier_ev": 4.365, "hole_barrier_ev": 1.799, "insulator_gap_ev": 9.318, "density_g_cm3": 2.259, "optical_permittivity": 2.162}, "standard_errors_of_sampling": {"electron_barrier_ev": 0.236, "hole_barrier_ev": 0.24, "insulator_gap_ev": 0.157, "density_g_cm3": 0.031, "optical_permittivity": 0.019}, "definitions": "The barrier for holes is the channel's valence edge less the insulator's, and that for electrons is the insulator's conduction edge less the channel's. By our own rule, the glass's valence edge passes over one filled level for every 20 anions, which in oxides usually puts it 0.2 to 0.7 eV under the highest, and with nitrogen can put it further. Its conduction edge passes over up to as many empty levels that are spread over fewer than ten atoms.", "notes_on_the_results": {"known_limit": "Against 12 measured cases on GaN and SiC, ten of this method's conduction edges were within about 0.8 eV, as often high as low. MgO's was about 3 eV too low, and that of an oxide of Al and Ti 1.5 eV too high. So a change in the barrier for electrons between insulators was no better than predicting none. "}, "run_times": ["r²SCAN and HSE06 on the channel's crystal in our DFT code (4 atoms): 11 s on 16 vCPUs (Intel Xeon).", "melt, quench and vibrations of the glass with PET-MAD, 6 runs (118 atoms): 2,426 to 2,746 s each on 4 vCPUs (AMD EPYC).", "r²SCAN relaxation of the glass in our DFT code, 6 runs (118 atoms): 82 to 181 s each on 16 vCPUs (AMD EPYC, Intel Xeon).", "levels of the glass in our DFT code, once with HSE06 and twice with dielectric-dependent PBE0, 6 runs (118 atoms): 219 to 574 s each on 16 vCPUs (AMD EPYC, Intel Xeon).", "melt and quench of the insulator on the channel with PET-MAD, 10 runs (298 atoms): 605 to 1,744 s each on 16 vCPUs (AMD EPYC, Intel Xeon).", "r²SCAN relaxation of the stack in our DFT code, 10 runs (388 atoms): 229 to 1,072 s each on 16 vCPUs (AMD EPYC, Intel Xeon)."]}